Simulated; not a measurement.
{"material": "amorphous SiO₂/largely crystalline HfO₂ with an oxide layer of 75% Ti and 25% C", "family": "dipole layers between amorphous silica and largely crystalline hafnia", "design": {"dopant": "Ti", "codopant": "C", "share": 25}, "added_cations_1e14_per_cm2": {"C": 1.81, "Ti": 5.44}, "method": "Learned potentials made this structure. NEP89 quenched the two films, and PET-MAD relaxed them, and then, with every mass set to 25 u, melted the middle of the stack at 5000 K, held it at 3200 K for 4.5 ps, cooled it to 1400 K in 9 ps and then to 100 K, and relaxed it. r²SCAN at 500 eV (PAW, Γ point, dipole correction) then relaxed it for up to 12 steps, towards 0.12 eV/Å. Atoms tagged 0 stayed where the potentials put them, and those tagged 2 moved as one body. The undoped stacks' and crystalline oxides' values were calculated beforehand in the DFT code, with the same PAW files. A threshold shift is the vacuum step of a blank, which is the same stack with a layer of HfO₂, less this stack's. In trials with C alone, no chain of bonds joined the silica to the hafnia in 12 of 16 cells. The shift of such a cell is that of two separate faces with the oxide between them, and not of a bonded gate stack. About half of the carbon was free CO₂.", "check_against_measurements": "This method missed its check: for six elements, differences between mean shifts were 0.32 V off, where 0.25 was allowed and predicting no change gives 0.44. That supports a large change's direction, and not its size. The other quantities are unchecked. No measured shift was compared for C. Measured with Ti alone, in other stacks: about +0.25 V for 1 nm of its oxide (Maeng et al., Applied Physics Letters 96, 082905, 2010).", "limits": "There is no silicon channel, gate metal or fixed charge, and the layer was put at the interface by hand. The potentials have no explicit long-range electrostatics. PET-MAD's energies favour large dipoles more than r²SCAN's do, so it probably exaggerates differences between layers. The slab's free faces can set its gap. The melt's height is fixed by an assumed volume for each oxide, which the added thickness mostly repeats.", "note": "This is one small glass. Its step scatters from glass to glass by 0.6 to 1.2 V, depending on the layer, so only the mean of many is a prediction. A state's shares are as the DFT code divides it among the atoms, and another division would give other shares.", "zero_of_the_shifts": "The blank only adds HfO₂ to HfO₂, which should shift nothing, yet its vacuum step lies 0.26 ± 0.05 V from that of the stack with no layer, for an unknown cause. So the zero of these shifts is unsure by about that much, and those from the blank were mostly more negative than the measured ones. This layer's mean shift is negative from the blank and positive from the stack with no layer, so the calculation doesn't show which way it moves a threshold.", "threshold_shift_of_all_cells_V": {"mean": -0.143, "standard_error": 0.059, "cells": 124, "mean_from_the_stack_with_no_layer": 0.131}, "r2SCAN": {"vacuum_step_hafnia_less_silica_eV": -1.566, "slab_gap_eV": 3.249, "highest_filled_state_shares": {"O": 0.94, "Si": 0.0, "Hf": 0.03, "Ti": 0.02, "C": 0.0}, "lowest_empty_state_shares": {"O": 0.19, "Si": 0.0, "Hf": 0.03, "Ti": 0.78, "C": 0.0}, "threshold_shift_V": -0.022, "largest_force_left_eV_per_angstrom": 0.049, "dopants": {"C": {"effective_coordination_number": 2.49, "oxygen_bond_angstrom": 1.22, "share_of_its_oxygens_on_Si": 0.0, "share_of_its_oxygens_on_Hf": 0.4}, "Ti": {"effective_coordination_number": 4.36, "oxygen_bond_angstrom": 1.891, "share_of_its_oxygens_on_Si": 0.08, "share_of_its_oxygens_on_Hf": 0.83}}, "Si_O_Si_bridges": 46, "oxygens_on_one_Si": 4, "O_O_bonds": 0}, "structure_from_the_learned_potentials": {"cell_angstrom": [10.5, 10.5, 29.0], "elements": "O Si O O Si O O O O O O O Si Si O O Si Si O O Si O O O O O O Si Si O Si Si O Si Si Si O Si O O O Si Si O O O O O Si Si O O Si Si O O O O O O Si O O O O Si O O O O Si O O O O Hf O O Hf O O O O O O O Hf O O O O O O Hf O O O O Hf O O O Hf Hf O O Hf Hf O O O O O O O O Hf O Hf O Hf Hf O Hf O Hf O Hf O Hf Hf O Hf O O Hf O Hf Hf O O Hf O Hf O O Ti Ti O O O O O Ti O Ti O O O O Ti O O O C C Ti O", "tags": "111010100010011100000100100111111011000101011111000100100001010010110010122222112211112221212122112212111122211111121222122221212111212122211211111111111111111111111111", "positions_angstrom": [[3.233, 5.969, 10.083], [1.739, 8.496, 12.989], [9.948, 1.715, 11.605], [10.174, 3.996, 5.131], [5.842, 1.609, 11.673], [6.128, 1.006, 5.609], [5.602, 1.535, 10.064], [4.032, 7.667, 8.232], [0.287, 7.834, 7.447], [8.171, 8.088, 7.796], [3.099, 9.258, 12.448], [9.475, 1.37, 5.522], [5.433, 10.312, 6.503], [3.415, 4.468, 9.463], [9.781, 8.44, 9.792], [8.58, 9.968, 11.454], [9.619, 8.668, 8.196], [2.504, 10.096, 6.764], [2.319, 4.42, 5.509], [2.261, 8.677, 5.962], [0.765, 8.012, 5.902], [6.804, 6.998, 9.834], [1.303, 0.606, 6.392], [10.314, 9.224, 5.291], [8.292, 7.448, 11.874], [5.412, 8.695, 6.185], [7.575, 3.194, 5.433], [2.029, 6.733, 10.833], [4.582, 9.363, 11.795], [4.772, 4.112, 10.26], [6.737, 7.042, 11.458], [8.582, 1.03, 11.056], [10.033, 3.877, 9.698], [4.936, 7.294, 6.928], [5.0, 4.432, 11.864], [0.749, 4.252, 10.675], [6.409, 2.52, 7.735], [6.594, 1.3, 8.796], [6.242, 6.45, 7.375], [2.12, 3.653, 10.019], [8.523, 5.543, 8.355], [9.391, 8.586, 11.374], [10.264, 0.127, 6.176], [8.085, 1.176, 9.486], [0.7, 5.886, 10.549], [1.283, 2.524, 14.325], [6.183, 5.579, 11.981], [5.658, 8.14, 12.06], [9.132, 2.937, 5.839], [0.816, 5.0, 5.763], [6.099, 10.469, 7.986], [2.081, 8.156, 10.108], [6.217, 2.586, 6.11], [9.75, 4.507, 8.228], [2.091, 6.944, 12.461], [9.269, 3.171, 7.443], [0.504, 5.069, 7.361], [4.152, 6.164, 6.051], [0.719, 6.55, 5.199], [4.403, 9.378, 10.187], [3.755, 4.588, 6.282], [3.685, 4.798, 12.742], [2.544, 9.824, 8.356], [3.454, 4.271, 7.846], [0.256, 8.7, 12.269], [7.463, 6.754, 8.368], [5.336, 2.941, 12.42], [7.422, 1.696, 11.955], [3.888, 0.28, 6.362], [4.923, 3.544, 5.783], [3.305, 8.722, 9.218], [9.679, 10.195, 7.638], [1.269, 5.952, 17.96], [2.723, 2.379, 21.849], [10.498, 2.371, 22.044], [4.127, 7.621, 22.339], [2.756, 0.622, 23.8], [8.007, 0.623, 23.801], [10.442, 4.136, 18.473], [10.182, 4.185, 16.332], [10.491, 5.868, 22.048], [8.001, 4.122, 23.815], [3.934, 4.132, 20.218], [6.569, 4.095, 20.151], [6.302, 5.808, 18.321], [0.718, 3.94, 12.264], [9.374, 4.118, 22.34], [2.751, 4.12, 23.81], [0.317, 0.616, 23.859], [6.113, 8.994, 18.169], [2.715, 5.865, 21.852], [1.651, 8.93, 14.526], [7.965, 5.866, 21.854], [7.66, 9.378, 19.706], [7.974, 2.382, 21.854], [10.498, 9.366, 22.04], [9.014, 0.529, 20.156], [3.952, 7.648, 19.996], [1.465, 2.37, 23.432], [8.004, 7.619, 23.805], [1.422, 7.605, 20.001], [5.563, 7.626, 23.869], [2.39, 9.634, 16.269], [10.256, 0.421, 18.147], [1.562, 2.843, 17.842], [9.111, 4.15, 20.175], [4.127, 4.122, 22.339], [6.716, 2.374, 23.436], [5.244, 9.37, 22.048], [9.148, 9.146, 18.327], [1.377, 4.181, 19.942], [9.246, 5.889, 18.312], [9.119, 7.554, 20.255], [4.604, 9.22, 14.978], [3.14, 7.614, 16.597], [0.313, 7.619, 23.864], [7.798, 5.808, 19.778], [5.567, 0.622, 23.862], [9.379, 7.617, 22.336], [5.56, 4.122, 23.868], [5.243, 0.782, 17.912], [4.133, 0.624, 22.336], [2.752, 7.619, 23.807], [6.711, 5.871, 23.44], [5.248, 2.374, 22.047], [7.833, 2.343, 19.696], [5.241, 5.874, 22.053], [2.549, 9.518, 19.664], [2.722, 9.369, 21.851], [2.585, 5.832, 19.724], [10.42, 7.557, 18.683], [6.545, 2.771, 18.098], [1.464, 9.366, 23.432], [1.325, 0.685, 19.559], [7.974, 9.369, 21.852], [2.605, 2.378, 19.673], [0.31, 4.118, 23.866], [9.384, 0.618, 22.334], [6.714, 9.371, 23.434], [3.785, 0.634, 20.245], [0.93, 0.671, 16.482], [1.46, 5.866, 23.436], [6.578, 0.634, 19.493], [2.08, 4.521, 13.858], [3.345, 0.995, 15.987], [3.87, 5.535, 18.138], [2.563, 5.944, 16.548], [5.371, 7.441, 18.732], [1.158, 9.11, 17.936], [6.237, 7.631, 15.397], [4.131, 2.468, 18.324], [9.509, 4.056, 14.236], [9.484, 2.372, 18.473], [10.158, 2.428, 13.34], [5.203, 0.265, 12.311], [7.774, 1.55, 15.747], [1.62, 6.049, 14.984], [8.121, 3.456, 15.883], [3.652, 9.907, 17.992], [6.132, 0.876, 16.134], [2.099, 2.248, 16.112], [6.606, 7.55, 20.104], [8.687, 0.647, 16.851], [8.983, 1.452, 14.257], [5.42, 8.424, 15.19], [9.27, 3.906, 15.503], [5.329, 4.078, 18.767], [2.914, 4.019, 15.684]]}, "structure_after_r2SCAN": {"cell_angstrom": [10.5, 10.5, 29.0], "elements": "O Si O O Si O O O O O O O Si Si O O Si Si O O Si O O O O O O Si Si O Si Si O Si Si Si O Si O O O Si Si O O O O O Si Si O O Si Si O O O O O O Si O O O O Si O O O O Si O O O O Hf O O Hf O O O O O O O Hf O O O O O O Hf O O O O Hf O O O Hf Hf O O Hf Hf O O O O O O O O Hf O Hf O Hf Hf O Hf O Hf O Hf O Hf Hf O Hf O O Hf O Hf Hf O O Hf O Hf O O Ti Ti O O O O O Ti O Ti O O O O Ti O O O C C Ti O", "tags": "111010100010011100000100100111111011000101011111000100100001010010110010122222112211112221212122112212111122211111121222122221212111212122211211111111111111111111111111", "positions_angstrom": [[3.284, 5.929, 10.043], [1.776, 8.378, 12.909], [9.998, 1.572, 11.538], [10.174, 3.996, 5.131], [5.883, 1.572, 11.684], [6.128, 1.006, 5.609], [5.623, 1.522, 10.078], [4.032, 7.667, 8.232], [0.287, 7.834, 7.447], [8.171, 8.088, 7.796], [3.128, 9.184, 12.417], [9.475, 1.37, 5.522], [5.433, 10.312, 6.503], [3.467, 4.427, 9.447], [9.801, 8.418, 9.787], [8.555, 9.894, 11.446], [9.619, 8.668, 8.196], [2.504, 10.096, 6.764], [2.319, 4.42, 5.509], [2.261, 8.677, 5.962], [0.765, 8.012, 5.902], [6.81, 6.996, 9.829], [1.303, 0.606, 6.392], [10.314, 9.224, 5.291], [8.327, 7.381, 11.868], [5.412, 8.695, 6.185], [7.575, 3.194, 5.433], [2.053, 6.673, 10.747], [4.614, 9.329, 11.777], [4.844, 4.075, 10.208], [6.769, 7.006, 11.446], [8.591, 0.951, 11.029], [10.039, 3.822, 9.671], [4.936, 7.294, 6.928], [5.056, 4.39, 11.811], [0.798, 4.183, 10.586], [6.409, 2.52, 7.735], [6.594, 1.3, 8.796], [6.242, 6.45, 7.375], [2.176, 3.587, 9.961], [8.523, 5.543, 8.355], [9.405, 8.535, 11.364], [10.264, 0.127, 6.176], [8.086, 1.135, 9.472], [0.739, 5.816, 10.439], [1.547, 2.261, 14.054], [6.222, 5.544, 11.964], [5.694, 8.108, 12.038], [9.132, 2.937, 5.839], [0.816, 5.0, 5.763], [6.099, 10.469, 7.986], [2.092, 8.118, 10.076], [6.217, 2.586, 6.11], [9.75, 4.507, 8.228], [2.091, 6.848, 12.372], [9.269, 3.171, 7.443], [0.504, 5.069, 7.361], [4.152, 6.164, 6.051], [0.719, 6.55, 5.199], [4.418, 9.364, 10.175], [3.755, 4.588, 6.282], [3.691, 4.748, 12.599], [2.544, 9.824, 8.356], [3.454, 4.271, 7.846], [0.276, 8.654, 12.257], [7.463, 6.754, 8.368], [5.398, 2.923, 12.413], [7.468, 1.64, 11.958], [3.888, 0.28, 6.362], [4.923, 3.544, 5.783], [3.312, 8.724, 9.209], [9.679, 10.195, 7.638], [1.905, 5.58, 17.758], [3.342, 1.98, 21.554], [11.117, 1.971, 21.748], [4.746, 7.221, 22.044], [3.375, 0.223, 23.505], [8.626, 0.223, 23.505], [11.109, 3.767, 18.264], [10.908, 3.744, 16.146], [11.11, 5.468, 21.753], [8.62, 3.722, 23.519], [4.572, 3.776, 19.911], [7.182, 3.668, 19.821], [6.956, 5.405, 18.016], [0.78, 3.827, 12.148], [9.993, 3.718, 22.044], [3.37, 3.72, 23.514], [0.936, 0.216, 23.563], [6.637, 8.638, 17.955], [3.334, 5.466, 21.556], [1.771, 8.653, 14.479], [8.584, 5.466, 21.558], [8.25, 8.961, 19.43], [8.593, 1.982, 21.558], [11.117, 8.966, 21.745], [9.642, 0.097, 19.865], [4.571, 7.25, 19.716], [2.084, 1.971, 23.136], [8.623, 7.219, 23.509], [2.029, 7.251, 19.718], [6.182, 7.226, 23.574], [2.846, 9.378, 15.991], [10.78, 0.014, 17.919], [2.261, 2.523, 17.602], [9.718, 3.768, 19.907], [4.746, 3.722, 22.043], [7.335, 1.974, 23.141], [5.863, 8.97, 21.752], [9.688, 8.707, 18.014], [2.024, 3.805, 19.729], [9.879, 5.494, 18.036], [9.729, 7.161, 19.963], [4.961, 9.01, 14.708], [3.666, 7.322, 16.28], [0.932, 7.219, 23.568], [8.427, 5.402, 19.474], [6.186, 0.222, 23.566], [9.998, 7.217, 22.041], [6.179, 3.722, 23.572], [5.818, 0.307, 17.835], [4.752, 0.224, 22.04], [3.371, 7.219, 23.511], [7.33, 5.471, 23.144], [5.868, 1.975, 21.751], [8.492, 1.922, 19.404], [5.86, 5.474, 21.757], [3.108, 9.154, 19.372], [3.341, 8.969, 21.555], [3.216, 5.479, 19.445], [11.017, 7.176, 18.395], [7.281, 2.342, 17.76], [2.083, 8.966, 23.136], [1.932, 0.325, 19.299], [8.593, 8.969, 21.556], [3.226, 2.01, 19.374], [0.929, 3.718, 23.57], [10.003, 0.218, 22.038], [7.333, 8.971, 23.138], [4.437, 0.223, 19.915], [1.365, 0.401, 16.267], [2.079, 5.466, 23.14], [7.196, 0.244, 19.354], [2.132, 4.339, 13.726], [3.68, 0.733, 15.507], [4.536, 5.246, 17.874], [3.079, 5.653, 16.249], [5.969, 7.005, 18.455], [1.702, 8.783, 17.687], [6.488, 7.288, 15.01], [4.828, 2.099, 18.092], [9.963, 3.989, 14.194], [10.22, 1.996, 18.303], [10.33, 2.263, 13.243], [5.218, 0.233, 12.302], [8.094, 1.499, 15.966], [1.87, 5.86, 14.936], [8.704, 3.47, 15.976], [4.155, 9.61, 17.663], [6.541, 0.583, 16.002], [2.476, 1.967, 15.772], [7.219, 7.124, 19.809], [9.019, 0.385, 16.909], [9.201, 1.461, 14.338], [5.72, 8.136, 14.866], [9.824, 3.741, 15.459], [5.932, 3.708, 18.473], [3.266, 3.791, 15.358]]}, "run_times": ["melt and quench of 2 cells with the learned potential PET-MAD, 64 runs (168 atoms): 2,254 to 6,858 s each on 4 vCPUs (AMD EPYC, Intel Xeon).", "r²SCAN relaxation, 124 runs (168 atoms): 97 to 1,110 s each on 16 vCPUs (AMD EPYC, Intel Xeon).", "HSE06 single point, 4 runs (168 atoms): 434 to 783 s each on 16 vCPUs (AMD EPYC, Intel Xeon)."]}